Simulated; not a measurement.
{"series": "dissociative adsorption, as the face changes (reaction: H₂S(g) → SH* + H*; crystal: AlAs; cover of the other sites: none)", "what_changes": "the face", "about": "These values are gathered from the members' own records, and the series may have further members that aren't given here. A pair of members is compared in the methods that have both. The methods disagree on it if two put it in opposite orders, each by more than any stated margin, and it's otherwise too close to tell if one is within that margin. Signs are counted likewise. A percentage is null where the mean size is within the margin. Agreement between methods doesn't show that they're right.", "quantities": [{"quantity": "the barrier from the lowest earlier minimum on the surface to the saddle, in eV", "methods_and_checks": ["Plane-wave PAW DFT on slabs in VASP 6.6.1, with no zero-point terms. A learned potential proposed the structures, r²SCAN+rVV10 converged them, and any other method is a single point on those. This sort of step missed our check against measurements. Against 3 measured activation energies of hydrides' and HCl's sticking on Si(001) and Ge(001), with zero-point terms added and the lowest of our mechanisms for each, r²SCAN+rVV10 was off by 0.33 eV on average (98% of their mean size), and too low in each. On the same structures the error was 0.26 eV (77%) in HSE06-D3(BJ), 0.21 eV (62%) in rev-vdW-DF2, 0.19 eV (57%) in RPBE. An apparent activation energy of sticking is only a rough measure of the saddle's energy from the gas. These checks, and any counts of repeated searches, are from calculations in our DFT code, another code. On our DFT code's structures for 81 cases, VASP's barriers and energies differed from that code's by a mean 0.016 eV in r²SCAN+rVV10 (1.4% of their mean size), by 0.009 eV or less in HSE06-D3(BJ) and RPBE (under 1%), and by 0.031 eV in rev-vdW-DF2 (3%). In the 38 quickest of 64 cases that were repeated whole, r²SCAN+rVV10's values differed by a median 0.013 eV (1%). But three of those searches ended with another path or site, and had values up to fourfold, or 1.5 eV, apart. RPBE has no dispersion term, so can put a state that dispersion binds, as it does a large adsorbed molecule, far too high. The methods' agreement is therefore also counted without it."], "members": [{"member": "(001)-c(4×4)β, at the two atoms of one dimer (bare As and bare As)", "note": "Its own record lists a doubt. ", "r²SCAN+rVV10": 1.34, "HSE06-D3(BJ)": 1.41, "rev-vdW-DF2": 1.21, "RPBE": 1.38}, {"member": "(110), at two bonded surface atoms (bare Al and bare As)", "r²SCAN+rVV10": 0.89, "HSE06-D3(BJ)": 0.96, "rev-vdW-DF2": 0.87, "RPBE": 0.85}], "agreement": {"margin": 0.03, "all methods but RPBE": {"on_each_member's_sign": {"agree": 2, "disagree": 0}, "on_each_pair's_order": {"agree": 1, "disagree": 0}}, "all methods": {"on_each_member's_sign": {"agree": 2, "disagree": 0}, "on_each_pair's_order": {"agree": 1, "disagree": 0}}, "HSE06-D3(BJ) against r²SCAN+rVV10": {"on_each_member's_sign": {"agree": 2, "disagree": 0}, "on_each_pair's_order": {"agree": 1, "disagree": 0}, "mean_difference": 0.07, "mean_absolute_difference_as_percent_of_the_mean_size": 6.3, "mean_absolute_difference_in_changes_between_members_as_percent_of_their_mean_size": 0.0}, "rev-vdW-DF2 against r²SCAN+rVV10": {"on_each_member's_sign": {"agree": 2, "disagree": 0}, "on_each_pair's_order": {"agree": 1, "disagree": 0}, "mean_difference": -0.075, "mean_absolute_difference_as_percent_of_the_mean_size": 6.7, "mean_absolute_difference_in_changes_between_members_as_percent_of_their_mean_size": 24.4}, "RPBE against r²SCAN+rVV10": {"on_each_member's_sign": {"agree": 2, "disagree": 0}, "on_each_pair's_order": {"agree": 1, "disagree": 0}, "mean_difference": 0.0, "mean_absolute_difference_as_percent_of_the_mean_size": 3.6, "mean_absolute_difference_in_changes_between_members_as_percent_of_their_mean_size": 17.8}}}, {"quantity": "the largest rise on the whole way from the reactants to the products, any desorption included, in eV", "methods_and_checks": ["Plane-wave PAW DFT on slabs in VASP 6.6.1, with no zero-point terms. A learned potential proposed the structures, r²SCAN+rVV10 converged them, and any other method is a single point on those. This sort of step missed our check against measurements. Against 3 measured activation energies of hydrides' and HCl's sticking on Si(001) and Ge(001), with zero-point terms added and the lowest of our mechanisms for each, r²SCAN+rVV10 was off by 0.33 eV on average (98% of their mean size), and too low in each. On the same structures the error was 0.26 eV (77%) in HSE06-D3(BJ), 0.21 eV (62%) in rev-vdW-DF2, 0.19 eV (57%) in RPBE. An apparent activation energy of sticking is only a rough measure of the saddle's energy from the gas. These checks, and any counts of repeated searches, are from calculations in our DFT code, another code. On our DFT code's structures for 81 cases, VASP's barriers and energies differed from that code's by a mean 0.016 eV in r²SCAN+rVV10 (1.4% of their mean size), by 0.009 eV or less in HSE06-D3(BJ) and RPBE (under 1%), and by 0.031 eV in rev-vdW-DF2 (3%). In the 38 quickest of 64 cases that were repeated whole, r²SCAN+rVV10's values differed by a median 0.013 eV (1%). But three of those searches ended with another path or site, and had values up to fourfold, or 1.5 eV, apart. RPBE has no dispersion term, so can put a state that dispersion binds, as it does a large adsorbed molecule, far too high. The methods' agreement is therefore also counted without it."], "members": [{"member": "(001)-c(4×4)β, at the two atoms of one dimer (bare As and bare As)", "note": "Its own record lists a doubt. ", "r²SCAN+rVV10": 1.34, "HSE06-D3(BJ)": 1.41, "rev-vdW-DF2": 1.21, "RPBE": 1.49}, {"member": "(110), at two bonded surface atoms (bare Al and bare As)", "r²SCAN+rVV10": 0.89, "HSE06-D3(BJ)": 0.96, "rev-vdW-DF2": 0.87, "RPBE": 0.85}], "agreement": {"margin": 0.03, "all methods but RPBE": {"on_each_member's_sign": {"agree": 2, "disagree": 0}, "on_each_pair's_order": {"agree": 1, "disagree": 0}}, "all methods": {"on_each_member's_sign": {"agree": 2, "disagree": 0}, "on_each_pair's_order": {"agree": 1, "disagree": 0}}, "HSE06-D3(BJ) against r²SCAN+rVV10": {"on_each_member's_sign": {"agree": 2, "disagree": 0}, "on_each_pair's_order": {"agree": 1, "disagree": 0}, "mean_difference": 0.07, "mean_absolute_difference_as_percent_of_the_mean_size": 6.3, "mean_absolute_difference_in_changes_between_members_as_percent_of_their_mean_size": 0.0}, "rev-vdW-DF2 against r²SCAN+rVV10": {"on_each_member's_sign": {"agree": 2, "disagree": 0}, "on_each_pair's_order": {"agree": 1, "disagree": 0}, "mean_difference": -0.075, "mean_absolute_difference_as_percent_of_the_mean_size": 6.7, "mean_absolute_difference_in_changes_between_members_as_percent_of_their_mean_size": 24.4}, "RPBE against r²SCAN+rVV10": {"on_each_member's_sign": {"agree": 2, "disagree": 0}, "on_each_pair's_order": {"agree": 1, "disagree": 0}, "mean_difference": 0.055, "mean_absolute_difference_as_percent_of_the_mean_size": 8.5, "mean_absolute_difference_in_changes_between_members_as_percent_of_their_mean_size": 42.2}}}, {"quantity": "the saddle's energy from the gas, in eV", "methods_and_checks": ["Plane-wave PAW DFT on slabs in VASP 6.6.1, with no zero-point terms. A learned potential proposed the structures, r²SCAN+rVV10 converged them, and any other method is a single point on those. This sort of step missed our check against measurements. Against 3 measured activation energies of hydrides' and HCl's sticking on Si(001) and Ge(001), with zero-point terms added and the lowest of our mechanisms for each, r²SCAN+rVV10 was off by 0.33 eV on average (98% of their mean size), and too low in each. On the same structures the error was 0.26 eV (77%) in HSE06-D3(BJ), 0.21 eV (62%) in rev-vdW-DF2, 0.19 eV (57%) in RPBE. An apparent activation energy of sticking is only a rough measure of the saddle's energy from the gas. These checks, and any counts of repeated searches, are from calculations in our DFT code, another code. On our DFT code's structures for 81 cases, VASP's barriers and energies differed from that code's by a mean 0.016 eV in r²SCAN+rVV10 (1.4% of their mean size), by 0.009 eV or less in HSE06-D3(BJ) and RPBE (under 1%), and by 0.031 eV in rev-vdW-DF2 (3%). In the 38 quickest of 64 cases that were repeated whole, r²SCAN+rVV10's values differed by a median 0.013 eV (1%). But three of those searches ended with another path or site, and had values up to fourfold, or 1.5 eV, apart. RPBE has no dispersion term, so can put a state that dispersion binds, as it does a large adsorbed molecule, far too high. The methods' agreement is therefore also counted without it."], "members": [{"member": "(001)-c(4×4)β, at the two atoms of one dimer (bare As and bare As)", "note": "Its own record lists a doubt. ", "r²SCAN+rVV10": 1.11, "HSE06-D3(BJ)": 1.13, "rev-vdW-DF2": 1.01, "RPBE": 1.49}, {"member": "(110), at two bonded surface atoms (bare Al and bare As)", "r²SCAN+rVV10": -0.21, "HSE06-D3(BJ)": -0.23, "rev-vdW-DF2": -0.13, "RPBE": 0.36}], "agreement": {"margin": 0.03, "all methods but RPBE": {"on_each_member's_sign": {"agree": 2, "disagree": 0}, "on_each_pair's_order": {"agree": 1, "disagree": 0}}, "all methods": {"on_each_member's_sign": {"agree": 1, "disagree": 1}, "on_each_pair's_order": {"agree": 1, "disagree": 0}}, "HSE06-D3(BJ) against r²SCAN+rVV10": {"on_each_member's_sign": {"agree": 2, "disagree": 0}, "on_each_pair's_order": {"agree": 1, "disagree": 0}, "mean_difference": 0.0, "mean_absolute_difference_as_percent_of_the_mean_size": 3.0, "mean_absolute_difference_in_changes_between_members_as_percent_of_their_mean_size": 3.0}, "rev-vdW-DF2 against r²SCAN+rVV10": {"on_each_member's_sign": {"agree": 2, "disagree": 0}, "on_each_pair's_order": {"agree": 1, "disagree": 0}, "mean_difference": -0.01, "mean_absolute_difference_as_percent_of_the_mean_size": 13.6, "mean_absolute_difference_in_changes_between_members_as_percent_of_their_mean_size": 13.6}, "RPBE against r²SCAN+rVV10": {"on_each_member's_sign": {"agree": 1, "disagree": 1}, "on_each_pair's_order": {"agree": 1, "disagree": 0}, "mean_difference": 0.475, "mean_absolute_difference_as_percent_of_the_mean_size": 72.0, "mean_absolute_difference_in_changes_between_members_as_percent_of_their_mean_size": 14.4}}}, {"quantity": "the adsorption energy, in eV", "methods_and_checks": ["Plane-wave PAW DFT on slabs in VASP 6.6.1, with no zero-point terms. A learned potential proposed the structures, r²SCAN+rVV10 converged them, and any other method is a single point on those. This sort of step missed our check against measurements. Against 3 measured activation energies of hydrides' and HCl's sticking on Si(001) and Ge(001), with zero-point terms added and the lowest of our mechanisms for each, r²SCAN+rVV10 was off by 0.33 eV on average (98% of their mean size), and too low in each. On the same structures the error was 0.26 eV (77%) in HSE06-D3(BJ), 0.21 eV (62%) in rev-vdW-DF2, 0.19 eV (57%) in RPBE. An apparent activation energy of sticking is only a rough measure of the saddle's energy from the gas. These checks, and any counts of repeated searches, are from calculations in our DFT code, another code. On our DFT code's structures for 81 cases, VASP's barriers and energies differed from that code's by a mean 0.016 eV in r²SCAN+rVV10 (1.4% of their mean size), by 0.009 eV or less in HSE06-D3(BJ) and RPBE (under 1%), and by 0.031 eV in rev-vdW-DF2 (3%). In the 38 quickest of 64 cases that were repeated whole, r²SCAN+rVV10's values differed by a median 0.013 eV (1%). But three of those searches ended with another path or site, and had values up to fourfold, or 1.5 eV, apart. RPBE has no dispersion term, so can put a state that dispersion binds, as it does a large adsorbed molecule, far too high. The methods' agreement is therefore also counted without it."], "members": [{"member": "(001)-c(4×4)β, at the two atoms of one dimer (bare As and bare As)", "note": "Its own record lists a doubt. ", "r²SCAN+rVV10": -0.23, "HSE06-D3(BJ)": -0.28, "rev-vdW-DF2": -0.2, "RPBE": 0.11}, {"member": "(110), at two bonded surface atoms (bare Al and bare As)", "r²SCAN+rVV10": -1.1, "HSE06-D3(BJ)": -1.18, "rev-vdW-DF2": -1.0, "RPBE": -0.49}], "agreement": {"margin": 0.03, "all methods but RPBE": {"on_each_member's_sign": {"agree": 2, "disagree": 0}, "on_each_pair's_order": {"agree": 1, "disagree": 0}}, "all methods": {"on_each_member's_sign": {"agree": 1, "disagree": 1}, "on_each_pair's_order": {"agree": 1, "disagree": 0}}, "HSE06-D3(BJ) against r²SCAN+rVV10": {"on_each_member's_sign": {"agree": 2, "disagree": 0}, "on_each_pair's_order": {"agree": 1, "disagree": 0}, "mean_difference": -0.065, "mean_absolute_difference_as_percent_of_the_mean_size": 9.8, "mean_absolute_difference_in_changes_between_members_as_percent_of_their_mean_size": 3.4}, "rev-vdW-DF2 against r²SCAN+rVV10": {"on_each_member's_sign": {"agree": 2, "disagree": 0}, "on_each_pair's_order": {"agree": 1, "disagree": 0}, "mean_difference": 0.065, "mean_absolute_difference_as_percent_of_the_mean_size": 9.8, "mean_absolute_difference_in_changes_between_members_as_percent_of_their_mean_size": 8.0}, "RPBE against r²SCAN+rVV10": {"on_each_member's_sign": {"agree": 1, "disagree": 1}, "on_each_pair's_order": {"agree": 1, "disagree": 0}, "mean_difference": 0.475, "mean_absolute_difference_as_percent_of_the_mean_size": 71.4, "mean_absolute_difference_in_changes_between_members_as_percent_of_their_mean_size": 31.0}}}, {"quantity": "the reaction energy, in eV", "methods_and_checks": ["Plane-wave PAW DFT on slabs in VASP 6.6.1, with no zero-point terms. A learned potential proposed the structures, r²SCAN+rVV10 converged them, and any other method is a single point on those. This sort of step missed our check against measurements. Against 3 measured activation energies of hydrides' and HCl's sticking on Si(001) and Ge(001), with zero-point terms added and the lowest of our mechanisms for each, r²SCAN+rVV10 was off by 0.33 eV on average (98% of their mean size), and too low in each. On the same structures the error was 0.26 eV (77%) in HSE06-D3(BJ), 0.21 eV (62%) in rev-vdW-DF2, 0.19 eV (57%) in RPBE. An apparent activation energy of sticking is only a rough measure of the saddle's energy from the gas. These checks, and any counts of repeated searches, are from calculations in our DFT code, another code. On our DFT code's structures for 81 cases, VASP's barriers and energies differed from that code's by a mean 0.016 eV in r²SCAN+rVV10 (1.4% of their mean size), by 0.009 eV or less in HSE06-D3(BJ) and RPBE (under 1%), and by 0.031 eV in rev-vdW-DF2 (3%). In the 38 quickest of 64 cases that were repeated whole, r²SCAN+rVV10's values differed by a median 0.013 eV (1%). But three of those searches ended with another path or site, and had values up to fourfold, or 1.5 eV, apart. RPBE has no dispersion term, so can put a state that dispersion binds, as it does a large adsorbed molecule, far too high. The methods' agreement is therefore also counted without it."], "members": [{"member": "(001)-c(4×4)β, at the two atoms of one dimer (bare As and bare As)", "note": "Its own record lists a doubt. ", "r²SCAN+rVV10": -0.27, "HSE06-D3(BJ)": -0.39, "rev-vdW-DF2": -0.22, "RPBE": 0.23}, {"member": "(110), at two bonded surface atoms (bare Al and bare As)", "r²SCAN+rVV10": -1.29, "HSE06-D3(BJ)": -1.38, "rev-vdW-DF2": -1.16, "RPBE": -0.7}], "agreement": {"margin": 0.03, "all methods but RPBE": {"on_each_member's_sign": {"agree": 2, "disagree": 0}, "on_each_pair's_order": {"agree": 1, "disagree": 0}}, "all methods": {"on_each_member's_sign": {"agree": 1, "disagree": 1}, "on_each_pair's_order": {"agree": 1, "disagree": 0}}, "HSE06-D3(BJ) against r²SCAN+rVV10": {"on_each_member's_sign": {"agree": 2, "disagree": 0}, "on_each_pair's_order": {"agree": 1, "disagree": 0}, "mean_difference": -0.105, "mean_absolute_difference_as_percent_of_the_mean_size": 13.5, "mean_absolute_difference_in_changes_between_members_as_percent_of_their_mean_size": 2.9}, "rev-vdW-DF2 against r²SCAN+rVV10": {"on_each_member's_sign": {"agree": 2, "disagree": 0}, "on_each_pair's_order": {"agree": 1, "disagree": 0}, "mean_difference": 0.09, "mean_absolute_difference_as_percent_of_the_mean_size": 11.5, "mean_absolute_difference_in_changes_between_members_as_percent_of_their_mean_size": 7.8}, "RPBE against r²SCAN+rVV10": {"on_each_member's_sign": {"agree": 1, "disagree": 1}, "on_each_pair's_order": {"agree": 1, "disagree": 0}, "mean_difference": 0.545, "mean_absolute_difference_as_percent_of_the_mean_size": 69.9, "mean_absolute_difference_in_changes_between_members_as_percent_of_their_mean_size": 8.8}}}]}